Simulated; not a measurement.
{"formula": "Sc2(SO4)3", "space_group": "R-3c", "property": "electronic permittivity and Born charges", "method": {"name": "HSE06 perturbation theory, with the ions held, on the structure from r²SCAN", "program": "dft", "known_error": "In our tests of HSE06 on 19 crystals without moments, the electronic permittivity was typically 2% from the measured one, and at worst 35% too low."}, "notes": ["The indices and the reflectance, at normal incidence, hold well below the gap and above the vibrations, and the polarisability is by Clausius and Mossotti's relation. A single permittivity is a mean over directions, and the single index and the reflectance follow from the mean electronic permittivity. The principal indices are listed lowest first, and the birefringence is their spread.", "Tensors have x along a and y in the plane of a and b, and a Born tensor is that of the atom at its site's listed position, with a row for each direction of the field. An element's sites are numbered in the structure's order.", "The remaining notes are on the crystal's structure and ground state.", "The gap in r²SCAN is typically 20 to 30% too narrow, by our tests."], "caution": "Some of these results are doubtful; see the notes after them.", "structure": {"cell": {"a": 8.791, "c": 22.628}, "sites": [["Sc", "12c", 0, 0, 0.1438], ["S", "18e", 0.2865, 0, 0.25], ["O", "36f", 0.0284, 0.206, 0.9084], ["O", "36f", 0.0286, 0.2055, 0.1974]], "relaxed_in": "r²SCAN", "starting_structure": "a measured one from the Crystallography Open Database"}, "values": {"electronic_permittivity": 2.47, "refractive_index": 1.57, "principal_refractive_indices": [1.561, 1.579, 1.579], "birefringence": 0.018, "reflectance_below_the_gap": 0.05, "electronic_polarisability_Å3_per_formula_unit": 19.9, "electronic_permittivity_tensor": [[2.49, 0, 0], [0, 2.49, 0], [0, 0, 2.44]], "born_charges_e": [{"site": "Sc", "mean": 4.33, "tensor": [[4.39, -0.11, 0], [0.11, 4.39, 0], [0, 0, 4.23]]}, {"site": "S", "mean": 4.25, "tensor": [[4.57, 0, 0], [0, 4.13, -0.29], [0, -0.96, 4.05]]}, {"site": "O1", "mean": -1.84, "tensor": [[-1.27, 0.77, 0.33], [0.83, -2.93, -0.76], [0.5, -0.97, -1.3]]}, {"site": "O2", "mean": -1.73, "tensor": [[-1.3, 0.54, 0.61], [0.56, -1.77, -1.01], [0.52, -0.95, -2.13]]}]}, "ground_state": {"method": "r²SCAN", "program": "dft", "energy_above_hull_meV_per_atom": 0, "magnetic_order": "none"}, "notes_on_the_results": {"notes": ["The structure's stability wasn't tested in HSE06. In r²SCAN a vibration at Γ is imaginary, at 34i cm⁻¹."]}, "run_times": {"this_property": ["HSE06 single point (34 atoms, 9 k-points): 16 s on 16 vCPUs (AMD EPYC).", "HSE06 DFPT permittivity and Born charges with their ground state (34 atoms, 9 k-points): 3.8 min on 32 vCPUs (AMD EPYC).", "Together these used 2.1 vCPU-hours."]}}